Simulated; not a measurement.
{"formula": "Cs2AuH5", "space_group": "I4mm", "property": "band gap", "method": {"name": "HSE06, without phonons or spin–orbit coupling, but for the values that name the coupling", "program": "dft", "known_error": "In our tests on 150 semiconductors to which it gave 1 to 4 eV, HSE06 missed the measured gap by 0.3 eV on average, and was up to about 1 eV too narrow in ionic ones."}, "notes": ["The change that spin–orbit coupling makes to the gap is from HSE06 made self-consistent with it.", "Coordinates of k are in the reciprocal axes of the conventional cell."], "values": {"band_gap_eV": 2.29, "gap_type": "direct", "valence_top_at": "zone-boundary point k = (0.5, 0.5, 0.5)", "conduction_bottom_at": "zone-boundary point k = (0.5, 0.5, 0.5)", "least_direct_gap_eV": 2.29, "band_gap_with_spin_orbit_eV": 2.31, "least_direct_gap_with_spin_orbit_eV": 2.31}, "structure": {"cell": {"a": 6.28, "c": 9.416}, "sites": [["Cs", "4b", 0, 0.5, 0], ["Au", "2a", 0, 0, 0.2383], ["H", "2a", 0, 0, 0.0325], ["H", "8c", 0.1836, 0.1836, 0.2534]], "relaxed_in": "r²SCAN", "starting_structure": "a calculated one from the Alexandria database"}, "ground_state": {"method": "r²SCAN", "program": "dft", "energy_above_hull_meV_per_atom": 8, "band_gap_eV": 1.67, "band_gap_with_spin_orbit_eV": 1.69, "magnetic_order": "none"}, "run_times": {"this_property": ["HSE06 single point with band energies, 2 runs (8 atoms): 7 s (3×3×3 k-mesh, bands at 1 k-point) and 16 s (75 k-points, bands at 4 k-points) on 16 vCPUs (Intel Xeon).", "HSE06+SOC single point with band energies (8 atoms, 3×3×3 k-mesh, bands at 1 k-point): 29 s on 16 vCPUs (Intel Xeon).", "Together these used 14 vCPU-minutes."]}}